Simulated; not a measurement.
{"material": "amorphous Si₉₄Zn₆ oxide", "nominal_atomic_percent": {"O": 65.99, "Si": 31.97, "Zn": 2.04}, "how_its_cells_were_made": "The learned potential PET-MAD-S 1.6 cooled 6 melts of about 100 atoms (starting temperature 4400 to 4500 K) at 97 to 99 K/ps, with its pressure corrected to DFT's, to 45% of their starting temperature, and then to 300 K in a few ps. VASP, in r²SCAN+rVV10 without spin, then relaxed each glass's atoms and volume at 0 K. Springs kept the hot anions from pairing. So fast a quench leaves more disorder than a real glass has, and the composition may really crystallise or unmix.", "cell": "Number 2 of 6. One cell's values scatter about the glass's.", "atoms_in_the_cell": {"O": 66, "Si": 32, "Zn": 2}, "structure": {"method": "A learned potential's quench, last relaxed in r²SCAN+rVV10 by our DFT code.", "cubic_cell_side_angstrom": 11.635, "positions_angstrom": {"O": [[4.26, 4.72, 9.15], [1.18, 9.47, 3.98], [10.81, 2.07, 2.29], [1.25, 9.97, 1.29], [2.53, 7.42, 0.82], [8.53, 3.35, 2.72], [1.81, 10.85, 10.35], [5.86, 6.7, 9.08], [7.57, 7.28, 11.04], [5.78, 11.31, 0.85], [3.8, 9.55, 4.08], [1.74, 2.53, 1.68], [4.33, 0.48, 2.88], [2.34, 8.73, 6.38], [5.11, 5.79, 6.76], [3.27, 6.94, 8.19], [1.24, 11.05, 6.01], [9.94, 2.68, 4.79], [3.93, 9.59, 0.13], [4.87, 7.24, 11.36], [3.81, 0.06, 5.5], [0.08, 4.88, 9.16], [6.25, 3.22, 8.19], [0.37, 0.61, 0.41], [8.99, 5.16, 5.56], [8.46, 2.43, 0.32], [5.1, 7.23, 4.49], [2.71, 7.18, 3.42], [11.03, 4.08, 6.77], [1.79, 5.17, 1.95], [6.18, 3.22, 1.4], [3.72, 2.45, 8.27], [3.4, 9.36, 8.81], [3.82, 4.07, 0.79], [11.19, 8.55, 8.69], [6.16, 5.03, 11.24], [8.84, 9.29, 9.79], [8.16, 9.52, 0.75], [4.76, 8.13, 2.11], [9.52, 7.26, 7.14], [4.93, 8.4, 6.82], [8.61, 2.98, 6.99], [10.76, 3.06, 10.78], [1.54, 4.04, 11.19], [10.86, 4.53, 3.26], [7.22, 7.13, 6.03], [11.12, 9.89, 10.98], [6.28, 9.65, 10.5], [7.17, 1.12, 2.39], [10.19, 7.37, 10.83], [11.39, 8.83, 6.09], [1.99, 1.87, 6.47], [6.04, 10.81, 3.75], [8.44, 3.37, 9.57], [10.6, 10.18, 2.71], [1.93, 4.33, 7.36], [2.8, 0.03, 7.99], [9.15, 7.03, 1.6], [0.29, 7.36, 2.24], [4.39, 11.45, 10.11], [5.15, 2.74, 10.57], [0.41, 6.53, 7.15], [1.17, 2.5, 9.05], [7.9, 5.32, 7.91], [9.1, 5.02, 11.49], [0.98, 0.28, 2.95]], "Si": [[7.79, 3.71, 8.16], [0.55, 10.33, 2.75], [7.61, 2.52, 1.71], [3.97, 8.1, 0.71], [0.76, 10.74, 11.57], [9.21, 3.46, 10.96], [2.49, 0.33, 6.44], [9.67, 3.71, 5.99], [1.77, 6.79, 2.13], [7.72, 9.13, 10.95], [4.07, 8.03, 3.56], [4.59, 6.02, 8.28], [1.14, 9.5, 5.58], [11.03, 7.79, 7.26], [5.9, 0.14, 2.4], [8.4, 6.22, 6.64], [4.43, 11.04, 4.14], [0.46, 4.99, 7.58], [6.08, 6.51, 10.66], [5.12, 10.55, 11.24], [2.22, 3.93, 1.02], [2.2, 2.78, 7.8], [0.48, 3.59, 10.07], [9.06, 6.6, 0.06], [0.58, 1.4, 1.85], [10.07, 3.17, 3.24], [3.44, 8.41, 7.52], [4.88, 3.22, 9.05], [5.61, 7.16, 6.0], [10.38, 8.81, 10.06], [5.28, 3.77, 0.2], [3.07, 10.85, 9.34]], "Zn": [[10.58, 6.14, 2.56], [9.57, 8.98, 1.86]]}}, "density": {"method": "The volume that VASP's r²SCAN+rVV10 gave after the learned potential's quench.", "known_error": "It was 4% from the measured density (root mean square) in 45 oxide glasses and dense films.", "caution": "Some of these results are doubtful; see the notes after them.", "g_per_cm3": 2.2, "notes_on_the_results": {"caution": ["In this cell, 10% of the volume lies over 2.2 Å from any atom, where another cell of this glass has 3%. Such holes can put the density, the conductivity and the dielectric constants far under a dense film's."]}}, "thermal_conductivity": {"method": "Calculated by the harmonic theory of Allen and Feldman, in r²SCAN+rVV10 without spin, by our plane-wave PAW DFT code. That relaxed the cell's atoms again at its volume, to 0.003 eV/Å, and found its force constants by perturbation theory, at 500 eV and Γ. They were interpolated to 4×4×4 wavevectors, with the long-ranged forces of the Born charges. A mode's diffusivity sums its couplings to the others by the heat flux, and we gave that sum's delta function a Gaussian's standard deviation of 1.5 meV, which is four spacings of the lower half of the modes. The modes have Bose–Einstein statistics, and the structure is frozen at every temperature. Anharmonicity, the long free paths of sound waves, any electrons' heat and a film's interfaces are left out.", "known_error": "It usually reads low, and it failed its check on films. For about 55 bulk oxide glasses at room temperature, it gave a median 0.8 of the measured value, and 0.65 to 1.1 for eight in ten. About a quarter of those were measured as diffusivities, which we multiplied by our own heat capacities. For 19 oxide and nitride films the median was 0.8 too, but that range was 0.5 to 1.6, and it predicted the changes between one laboratory's films no better than assuming none. In–Zn and In–Ga–Zn oxides read 0.45 to 0.75, and no oxide of Hf or Zr could be checked. Other temperatures are nearly unchecked, and the cold values can be much lower still, as Si₃N₄'s was at 100 K.", "at_300_k_w_per_m_k": 0.814, "along_x_y_and_z_at_300_k_w_per_m_k": [0.9, 0.668, 0.874], "by_temperature_w_per_m_k": {"100 K": 0.414, "150 K": 0.567, "200 K": 0.675, "250 K": 0.754, "300 K": 0.814, "400 K": 0.898, "500 K": 0.952, "600 K": 0.987}}, "dielectric_response": {"method": "Perturbation theory in r²SCAN+rVV10 by our DFT code, on a shifted 2×2×2 mesh, with the ions' part from the harmonic modes at Γ. One soft mode can dominate that part in a cell.", "known_error": "These weren't themselves checked against measurements. In 356 oxide cells both constants were a median 2% above those of a method in VASP, whose static constant erred by about 25% against measured oxides. That one was 1.6 to 1.8 times too high for five of nine films with much La or Zr, and only 0.4 to 0.6 of the four highest measured constants, those of Nb₂O₅, SrTa₂O₆, LaLuO₃ and a bismuth borate.", "electronic_dielectric_constant": 2.11, "static_dielectric_constant": 3.8, "mean_born_charges_e": {"O": -1.58, "Si": 3.15, "Zn": 1.75}}, "run_times": ["r²SCAN+rVV10 relaxation, perturbation theory with a field and Allen–Feldman sums in our DFT code (100 atoms): 707 s on 16 vCPUs (AMD EPYC)."]}